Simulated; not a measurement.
{"formula": "Ca4N2Te", "space_group": "Cmcm", "property": "Bader charges", "method": {"name": "r²SCAN, with Bader's analysis of the density", "program": "our DFT code", "known_error": "In our tests on over 100 crystals, our DFT code's and VASP's mean charges of an element differed by 0.01 e in the median, and by about 0.3 e at most, in perchlorates, where our DFT code's match a calculation with all the electrons."}, "notes": ["Sites are numbered by element in the order of the structure's list, and are given only where an element's atoms differ by 0.05 e or more.", "A Bader charge is not an oxidation state: in a salt it's usually smaller, and in an alloy it also counts how the atoms share the space.", "Our own script averages the atoms' charges, and gives any maximum of the density on a bond between two like atoms of a non-metal or metalloid to those atoms.", "The values leave out spin–orbit coupling."], "caution": "The crystal's structure or ground state is in some doubt; see the notes after the results.", "values": {"mean_charges_e": {"Ca": 1.4, "N": -2.04, "Te": -1.52}, "charges_of_unlike_sites_e": {"Ca1": 1.48, "Ca2": 1.39, "Ca3": 1.37}, "mean_basin_volumes_Å3": {"Ca": 14.3, "N": 23.5, "Te": 44.5}}, "structure": {"cell": {"a": 3.84, "b": 12.385, "c": 12.521}, "sites": [["Ca", "4a", 0, 0, 0], ["Ca", "4c", 0, 0.4212, 0.25], ["Ca", "8f", 0, 0.2596, 0.5946], ["N", "8f", 0, 0.3607, 0.0674], ["Te", "4c", 0, 0.1109, 0.25]], "relaxed_in": "r²SCAN", "starting_structure": "a calculated one from the Alexandria database"}, "ground_state": {"method": "r²SCAN", "program": "our DFT code", "energy_above_hull_meV_per_atom": 103, "magnetic_order": "none"}, "notes_on_the_results": {"notes": ["The remaining notes are on the crystal's structure and ground state.", "Without spin–orbit coupling, a narrow gap in r²SCAN of a compound of Sb, Te, Hg or Tl can be too wide as well as too narrow."]}, "run_times": {"this_property": ["Our DFT code, r²SCAN single point with Bader charges (14 atoms, 180 k-points): 27 s on 4 vCPUs (AMD EPYC)."]}}